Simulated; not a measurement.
{"formula": "Ni3AuSi6", "space_group": "R-3m", "property": "surface energy and work function", "of": {"face": "(1 0 -1 1)", "terminations": ["Ni, with Si at 0.22 Å, Si at 1.15 Å, Ni at 1.37 Å and Si at 1.60 Å beneath it as cut", "Si, with Au at 0.92 Å beneath it as cut"]}, "method": {"name": "r²SCAN on a slab", "program": "dft", "known_error": "In our r²SCAN tests, work functions were 0.2 eV too low on average and up to 0.7 (37 faces of 16 crystals), and five elements' mean surface energies within 21% of measurement; compounds' are untested."}, "notes": ["The slab has no spin, so any moment that Ni would take up at the face is left out.", "The surface stress is rough: in our test on one face of a metal, it went from 0.8 to 1.9 N/m with the mesh and the thickness.", "The cut isn't flat, but goes round some atoms.", "The cut breaks 16.6 Ni–Si (2.28 to 2.36 Å), 4.7 Au–Si (2.69 Å), 4.7 Si–Si (2.65 Å) and 2.4 Ni–Au (2.54 Å) bonds per nm², for the two new faces together.", "The slab's two sides differ, so its energy and stress are their means, and any pair of numbers is in the order of the terminations.", "The slab is bare and stoichiometric. A learned potential (PET-OMat) chose its cut and starting positions, from which r²SCAN relaxed it, with its middle held. A reconstruction may have been missed, and no other thickness was tried.", "The values leave out spin–orbit coupling."], "values": {"mean_surface_energy_J_per_m2": 1.61, "work_function_eV": [4.53, 4.81], "mean_tensile_surface_stress_averaged_over_directions_N_per_m": 0.6, "outer_atoms_move_out_from_slab_middle_A": [{"Ni": -0.19}, {"Si": -0.25}]}, "structure": {"cell": {"a": 3.749, "c": 33.659}, "sites": [["Ni", "3a", 0, 0, 0], ["Ni", "6c", 0, 0, 0.4245], ["Au", "3b", 0, 0, 0.5], ["Si", "6c", 0, 0, 0.0697], ["Si", "6c", 0, 0, 0.2142], ["Si", "6c", 0, 0, 0.3574]], "relaxed_in": "r²SCAN", "starting_structure": "a calculated one from the Materials Project", "slab": {"atoms": 40, "thickness_A": 12.9, "surface_cell": {"a": 3.75, "b": 11.43, "gamma": 99.4}}}, "ground_state": {"method": "r²SCAN", "program": "dft", "energy_above_hull_meV_per_atom": 0, "magnetic_order": "none"}, "notes_on_the_results": {"notes": ["Another cut of this face gives 1.61 J/m², as the mean of its two sides.", "Another cut of this face gives 1.63 J/m²."]}, "run_times": {"this_property": ["The learned potential PET-OMat, first guess at the structure, which DFT may not use (10 atoms): 8 s on 4 vCPUs (AMD EPYC).", "The learned potential PET-OMat, screening and relaxations of candidate slabs, 4 runs (at most 112 atoms): from 37 s (1 face) to 6.3 min (15 faces) on 16 vCPUs (AMD EPYC), summing to 9.9 min.", "r²SCAN relaxation in a fixed cell, 5 runs (cell with vacuum, 5 steps): from 29 s (20 atoms, 60 k-points) to 1.8 min (40 atoms, 40 k-points) on 16 vCPUs (AMD EPYC), summing to 6.1 min.", "r²SCAN single point, 9 runs: from 28 s (10 atoms, 1,575 k-points) to 2.7 min (80 atoms, 40 k-points, cell with vacuum) on 16 vCPUs (AMD EPYC), summing to 10 min.", "Together these used 7.0 vCPU-hours.", "These runs were for 5 cuts of its faces together."]}}